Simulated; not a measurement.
{"formula": "BiB3O6", "space_group": "C2", "property": "relaxed structure and ground state", "method": {"name": "r²SCAN+D3", "program": "dft", "in_general": "The crystal is relaxed with density functional theory in a plane-wave PAW code, using r²SCAN+D3, with spin. That is r²SCAN, a meta-GGA functional, with the D3(BJ) correction for dispersion forces. DFT starts from a learned potential's guess (PET-MAD or PET-OMat) where that lies near the starting structure, and from the starting structure too where the guess goes far. A few collinear magnetic orders are tried wherever a moment survives, and the relaxation keeps the starting symmetry unless such an order lowers it. All this is at 0 K, for perfectly ordered crystals, without zero-point energy, spin–orbit coupling or a Hubbard U. D3 adds an attraction between pairs of atoms, whose strength goes by their elements and their numbers of neighbours. It is used with Becke–Johnson damping and without its three-body term. D4 has one, but its pair terms differ too, since they depend on charges and have other fitted numbers. In the binding between layers, chains or molecules, that difference outweighed the triples in about half of 38 crystals that we compared. For some elements the pairs' strength can change abruptly with the number of neighbours, which put steps of up to 75 meV per atom in the energies of their measured crystals as we scaled the cells. Such steps turned up with Cr, Mn, Fe, Co, Ni, Ge, Mo, Tc, Ru, Pd, In, Sn, W, Re, Tl and Pb, though seldom with some of them.", "caveats": ["Spin–orbit coupling, which is left out, may narrow this gap. In our tests on 266 insulators with bismuth, pooled over methods from PBE and r²SCAN to hybrids and G₀W₀, it took 0.45 eV off the gap in the median, and up to 1.7."]}, "values": {"volume_Å3_per_atom": 10.98, "density_g_per_cm3": 5.1, "formation_energy_eV_per_atom": -2.313, "band_gap_eV": 4.36, "least_direct_gap_eV": 4.85, "magnetic_order": "none"}, "structure": {"cell": {"a": 7.187, "b": 4.865, "c": 6.498, "beta": 104.89}, "sites": [["Bi", "2a", 0, 0, 0], ["B", "2b", 0, 0.6892, 0.5], ["B", "4c", 0.2481, 0.5404, 0.3051], ["O", "4c", 0.0917, 0.8722, 0.6828], ["O", "4c", 0.144, 0.5159, 0.4484], ["O", "4c", 0.207, 0.6933, 0.1228]], "relaxed_in": "r²SCAN+D3", "starting_structure": "a measured one from the Crystallography Open Database", "before_relaxation": {"space_group": "C2", "cell": {"a": 7.116, "b": 4.993, "c": 6.508, "beta": 105.62}, "sites": [["Bi", "2a", 0, 0, 0], ["B", "2b", 0, 0.709, 0.5], ["B", "4c", 0.248, 0.556, 0.306], ["O", "4c", 0.092, 0.885, 0.684], ["O", "4c", 0.146, 0.541, 0.451], ["O", "4c", 0.208, 0.706, 0.124]]}}, "measured": ["Measured at an unlisted temperature: a = 7.116 Å, b = 4.993 Å, c = 6.508 Å and β = 105.62° (Acta Crystallographica C 40, 343, 1984; COD 2018871). The relaxed volume is 1.4% smaller. In the measured cell, the relaxed fractional coordinates put every atom within 0.08 Å of its measured place."], "notes_on_the_results": {"notes": ["Relaxed BiB₃O₆: space group C2, 10 atoms in the primitive cell, 10.98 Å³ per atom, 5.10 g/cm³", "Neighbours: Bi has 6 O (2 at 2.11, 2 at 2.40 and 2 at 2.61 Å, the nearest two 90° apart). B1 has 4 O (2 at 1.44 and 2 at 1.50 Å). B2 has 3 O (1 at 1.34, 1 at 1.37 and 1 at 1.40 Å). O1 has 2 B at 1.40 and 1.50 Å (126° apart) and 1 Bi at 2.40 Å. O2 has 2 B at 1.34 and 1.44 Å (132° apart). O3 has 1 B at 1.37 Å and 2 Bi at 2.11 and 2.61 Å.", "Formation energy: −2.313 eV per atom, from rhombohedral Bi (space group R-3m), α-rhombohedral B (space group R-3m) and O₂ molecules.", "Magnetism: no moments survive from a start with parallel spins.", "Band gap (r²SCAN+D3): 4.36 eV, indirect, from the zone-boundary point k = (1, 0, −0.5) to the zone-boundary point k = (0, 0, 0.5). The least direct gap is 4.85 eV, at the zone-boundary point k = (0, 0, 0.5). Spin–orbit coupling, which is left out, may narrow this gap. In our tests on 266 insulators with bismuth, pooled over methods from PBE and r²SCAN to hybrids and G₀W₀, it took 0.45 eV off the gap in the median, and up to 1.7. Here k is in the reciprocal axes of the conventional cell."]}, "run_times": {"this_calculation": ["r²SCAN+D3 single point, 2 runs (10 atoms): 13 s (384 k-points) and 20 s (96 k-points, spin-polarised) on 4 vCPUs (AMD EPYC).", "r²SCAN+D3 relaxation (10 atoms, 96 k-points, 11 steps): 53 s on 4 vCPUs (AMD EPYC).", "r²SCAN+D3 single point with band energies, 3 runs (10 atoms, 96 k-points): from 7 s to 15 s (both of those: bands at 33 k-points) on 4 vCPUs, summing to 37 s.", "s-dftd3, D3 dispersion energies at several volumes (10 atoms): 1 s on 4 vCPUs (AMD EPYC).", "Together these used 8.3 vCPU-minutes."]}}